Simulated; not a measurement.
{"formula": "BiAlTe3", "space_group": "P2_1/m", "property": "Bader charges", "method": {"name": "r²SCAN+rVV10, with Bader's analysis of the density", "program": "our DFT code", "known_error": "In our tests on over 100 crystals, our DFT code's and VASP's mean charges of an element differed by 0.01 e in the median, and by about 0.3 e at most, in perchlorates, where our DFT code's match a calculation with all the electrons."}, "notes": ["Sites are numbered by element in the order of the structure's list, and are given only where an element's atoms differ by 0.05 e or more.", "A Bader charge is not an oxidation state: in a salt it's usually smaller, and in an alloy it also counts how the atoms share the space.", "Our own script averages the atoms' charges, and gives any maximum of the density on a bond between two like atoms of a non-metal or metalloid to those atoms.", "The values leave out spin–orbit coupling.", "The remaining notes are on the crystal's structure and ground state.", "The ground state's two gaps alone don't show whether spin–orbit coupling has inverted the bands.", "Without spin–orbit coupling, the gap in r²SCAN+rVV10 of a compound of Pb, Bi or Po can be far wider than the real one, as it is in PbTe and Bi₂Te₃.", "With spin–orbit coupling a gap in r²SCAN+rVV10 is usually too narrow, unless the bands are inverted, so it needn't be nearer the real one than the gap without."], "values": {"mean_charges_e": {"Bi": 0.81, "Al": 1.97, "Te": -0.93}, "charges_of_unlike_sites_e": {"Te1": -0.49, "Te2": -0.96, "Te3": -1.33}, "mean_basin_volumes_Å3": {"Bi": 28.8, "Al": 8.6, "Te": 48.2}}, "structure": {"cell": {"a": 8.189, "b": 4.144, "c": 10.801, "beta": 91.36}, "sites": [["Bi", "2e", 0.2114, 0.25, 0.0672], ["Al", "2e", 0.4517, 0.25, 0.6162], ["Te", "2e", 0.0098, 0.25, 0.8193], ["Te", "2e", 0.5026, 0.25, 0.8487], ["Te", "2e", 0.7193, 0.25, 0.4773]], "relaxed_in": "r²SCAN+rVV10", "starting_structure": "a calculated one from the Alexandria database"}, "ground_state": {"method": "r²SCAN+rVV10", "program": "our DFT code", "energy_above_hull_meV_per_atom": 99, "magnetic_order": "none"}, "run_times": {"this_property": ["Our DFT code, r²SCAN+rVV10 single point with Bader charges (10 atoms, 120 k-points): 13 s on 16 vCPUs (AMD EPYC)."]}}